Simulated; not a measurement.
{"formula": "AuBS2", "space_group": "C2/c", "property": "large polarons", "method": {"name": "r²SCAN+rVV10, by Fröhlich's model and Feynman's solution of it, from the band masses, the Born charges and the vibrations at Γ, with the response to a field in r²SCAN", "program": "dft", "known_error": "In our tests on six simple semiconductors and halides, the electrons' coupling lay within 20% of the value that follows from measurements in five (listed by Devreese, arXiv:cond-mat/0004497) and was half of it in CuCl (whose measured phonon we took from memory), and holes, edges of d or f bands and compounds of Pb, Bi or Po weren't tested."}, "notes": ["Spin–orbit coupling is left out. Where an edge is made of the levels of Au, other than s levels, it can change that carrier's mass severalfold, and the other values change with the mass.", "Masses are in electron masses, at the polar phonons' energy from each band edge, and α is the Fröhlich coupling. The model leaves out short-range forces, which can trap a carrier whatever its α.", "Here k is in the reciprocal vectors of the cell that is given.", "The remaining notes are on the crystal's structure and ground state.", "The gap in r²SCAN+rVV10 is typically 20 to 30% too narrow, by our tests."], "values": {"electron_frohlich_coupling": 0.288, "electron_polaron_binding_meV": 16, "electron_polaron_mass_m_e": 1.5, "hole_frohlich_coupling": 0.187, "hole_polaron_binding_meV": 10, "hole_polaron_mass_m_e": 0.71, "mean_longitudinal_polar_phonon_meV": 56}, "structure": {"cell": {"a": 7.129, "b": 9.767, "c": 5.203, "beta": 113.86}, "sites": [["Au", "4e", 0, 0.0742, 0.25], ["B", "4e", 0, 0.4957, 0.25], ["S", "8f", 0.1489, 0.3944, 0.5882]], "relaxed_in": "r²SCAN+rVV10", "starting_structure": "a calculated one from the Alexandria database"}, "ground_state": {"method": "r²SCAN+rVV10", "program": "dft", "energy_above_hull_meV_per_atom": 74, "magnetic_order": "none"}, "notes_on_the_results": {"notes": ["ε∞ is 5.73 and ε₀ is 6.22, and 1/ε∞ − 1/ε₀, as a mean over directions, is 0.0135. The longitudinal polar modes that screen most lie between 14 and 90 meV. One mean stands for them only roughly.", "Electrons, at the zone-boundary point k = (0.5, 0.5, −0.5): the conductivity mass is 1.4, and α uses ⟨√m⟩² = 1.6. Summed over the polar modes, α is 0.29, and with a mean phonon of 56 meV the length √(ħ/2mω) is 6.5 Å. The polaron is bound by 16.2 meV, and its mass is 1.5. With the band's anisotropy, the coupling adds to the polaron's mass, to first order, as α = 0.36 would in a round band. By direction and band, the masses run from about 0.78 to 12 or more, so one mass stands for them only roughly.", "Holes, at a point near k = (0.51, 0, 0.07): the conductivity mass is 0.69, and α uses ⟨√m⟩² = 0.71. Summed over the polar modes, α is 0.19, and with a mean phonon of 54 meV the length √(ħ/2mω) is 9.9 Å. The polaron is bound by 10.2 meV, and its mass is 0.71. With the band's anisotropy, the coupling adds to the polaron's mass, to first order, as α = 0.21 would in a round band. By direction and band, the masses run from about 0.43 to 1.4 or more, so one mass stands for them only roughly.", "Each band within 0.12 eV of an edge is calculated out to 0.4 Å⁻¹ from it, and interpolated smoothly between the calculated directions. The conductivity mass is from the carriers' mean squared speed in those bands, by Boltzmann's weights. Their kT is set to two fifths of the phonons' energy, so that a parabolic band's current would be carried at that energy.", "For the coupling and the range of masses, a band is taken as a parabola in each direction, which understates α and the polaron's mass where it flattens further out. Where it doesn't reach the phonons' energy, the parabola is fitted where it comes nearest to that, and is rough. In the coupling, a split-off band counts by its Boltzmann factor at 300 K, or is left out if it's over 0.04 eV away and flat in some direction. A polaron's mass is the conductivity mass times the factor that Feynman's whole solution gives for the ellipsoid that best fits its band."]}, "run_times": {"this_property": ["r²SCAN+rVV10 finite-difference Γ-point phonons with their ground state (8 atoms, 96 k-points): 42 s on 16 vCPUs (AMD EPYC).", "r²SCAN DFPT permittivity and Born charges with their ground state (8 atoms, 96 k-points, further k-points of its own for the field's response): 22 s on 16 vCPUs (AMD EPYC).", "r²SCAN+rVV10 single point with band energies, 2 runs (8 atoms, 60 k-points): 8 s (bands at 189 k-points) and 9 s (bands at 196 k-points) on 16 vCPUs (AMD EPYC).", "Together these used 22 vCPU-minutes."]}}